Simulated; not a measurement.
{"series": "Crystals in Fm-3m with 1 Al, 1 Hf and 2 X in the primitive cell: Hall coefficients", "what_changes": "the element X, and at times its site or the structure's type", "about": "These values are gathered from the members' own records, and the series may have further members that aren't given here. A pair of members is compared in the methods that have both. The methods disagree on it if two put it in opposite orders, each by more than any stated margin, and it's otherwise too close to tell if one is within that margin. Signs are counted likewise. A percentage is null where the mean size is within the margin. Agreement between methods doesn't show that they're right.", "quantities": [{"quantity": "the mean weak-field Hall coefficient at 295 K, for equal mean free paths, in 1e-10 m³/C", "methods_and_checks": ["Plane-wave PAW DFT, on perfect crystals at zero pressure, some of which may really be disordered, or stable only at another pressure or temperature. The main method is r²SCAN. Every method takes the main one's 0 K lattice. The transport is semiclassical, and the scattering isn't calculated: all states are assumed to have equal paths. The mean is a third of the Hall tensor's trace, and is negative for electrons. Our Hall coefficients missed their lab check, which was fixed beforehand for equal paths. In 15 nonmagnetic compounds at room temperature, two of them silicides and none an aluminide, the main method's differed from the measured ones by a median 59%, with one sign wrong, and 5 of 14 elements' signs were wrong too. For equal times the compounds' differed by 57%, with no sign wrong. With the phonons' own scattering they differed by 39%, with no sign wrong, in the 14 that gave a value. Most of the measurements are of films or were read off figures, and three doubtful ones were left out. Other studies of three of our worst misses, which we looked for only afterwards, differ from those used by up to tenfold and lie nearer to ours, so these figures may overstate our errors up to twofold."], "members": [{"member": "Ni2HfAl (Fm-3m)", "note": "In HSE06 the program warned of a possible lower state, with a gap or unpaired spins, though true metals can get that warning too. None was searched for. The mean Hall coefficient's sign depends on the scattering: r²SCAN's for equal paths is the opposite of that for the phonons' own scattering in r²SCAN, PBEsol and RPBE, and so may be wrong. In r²SCAN its bands' parts of the mean Hall coefficient for equal paths nearly cancel, so unequal scattering could change even its sign.", "r²SCAN": 0.102, "PBEsol": 0.118, "LAK": 0.076, "HSE06": 0.073, "r²SCAN with spin–orbit coupling": -0.026}, {"member": "Cu2HfAl (Fm-3m)", "r²SCAN": -2.24, "PBEsol": -2.27, "LAK": -2.17, "HSE06": -2.06, "r²SCAN with spin–orbit coupling": -2.25}, {"member": "Pd2HfAl (Fm-3m)", "note": "Its lattice has imaginary harmonic phonons at 295 K in r²SCAN, PBEsol and RPBE, of up to 4.5i meV. Whether the real crystal keeps this structure wasn't calculated. In r²SCAN its bands' parts of the mean Hall coefficient for equal paths nearly cancel, so unequal scattering could change even its sign.", "r²SCAN": 0.123, "PBEsol": 0.137, "LAK": 0.13, "HSE06": 0.097, "r²SCAN with spin–orbit coupling": -0.027}, {"member": "Au2HfAl (Fm-3m)", "note": "Its lattice has imaginary harmonic phonons at 295 K in r²SCAN and PBEsol, of up to 2.1i meV. Whether the real crystal keeps this structure wasn't calculated. In r²SCAN and PBEsol the program warned that its phonons hadn't converged with their meshes.", "r²SCAN": -3.64, "PBEsol": -3.52, "LAK": -3.64, "HSE06": -4.12, "r²SCAN with spin–orbit coupling": -3.76}], "agreement": {"margin": 0.05, "all methods": {"on_each_member's_sign": {"agree": 2, "disagree": 0, "too_close_to_tell": 2}, "on_each_pair's_order": {"agree": 5, "disagree": 0, "too_close_to_tell": 1}}, "PBEsol against r²SCAN": {"on_each_member's_sign": {"agree": 4, "disagree": 0}, "on_each_pair's_order": {"agree": 5, "disagree": 0, "too_close_to_tell": 1}, "mean_difference": 0.03, "mean_absolute_difference_as_percent_of_the_mean_size": 2.9, "mean_absolute_difference_in_changes_between_members_as_percent_of_their_mean_size": 3.3}, "LAK against r²SCAN": {"on_each_member's_sign": {"agree": 4, "disagree": 0}, "on_each_pair's_order": {"agree": 5, "disagree": 0, "too_close_to_tell": 1}, "mean_difference": 0.0128, "mean_absolute_difference_as_percent_of_the_mean_size": 1.7, "mean_absolute_difference_in_changes_between_members_as_percent_of_their_mean_size": 2.2}, "HSE06 against r²SCAN": {"on_each_member's_sign": {"agree": 4, "disagree": 0}, "on_each_pair's_order": {"agree": 5, "disagree": 0, "too_close_to_tell": 1}, "mean_difference": -0.0887, "mean_absolute_difference_as_percent_of_the_mean_size": 11.7, "mean_absolute_difference_in_changes_between_members_as_percent_of_their_mean_size": 14.5}, "r²SCAN with spin–orbit coupling against r²SCAN": {"on_each_member's_sign": {"agree": 2, "disagree": 0, "too_close_to_tell": 2}, "on_each_pair's_order": {"agree": 5, "disagree": 0, "too_close_to_tell": 1}, "mean_difference": -0.102, "mean_absolute_difference_as_percent_of_the_mean_size": 6.7, "mean_absolute_difference_in_changes_between_members_as_percent_of_their_mean_size": 3.1}}}, {"quantity": "the mean weak-field Hall coefficient at 295 K, for equal relaxation times, in 1e-10 m³/C", "methods_and_checks": ["Plane-wave PAW DFT, on perfect crystals at zero pressure, some of which may really be disordered, or stable only at another pressure or temperature. The main method is r²SCAN. Every method takes the main one's 0 K lattice. The transport is semiclassical, and the scattering isn't calculated: all states are assumed to have equal times. The mean is a third of the Hall tensor's trace, and is negative for electrons. Our Hall coefficients missed their lab check, which was fixed beforehand for equal paths. In 15 nonmagnetic compounds at room temperature, two of them silicides and none an aluminide, the main method's differed from the measured ones by a median 59%, with one sign wrong, and 5 of 14 elements' signs were wrong too. For equal times the compounds' differed by 57%, with no sign wrong. With the phonons' own scattering they differed by 39%, with no sign wrong, in the 14 that gave a value. Most of the measurements are of films or were read off figures, and three doubtful ones were left out. Other studies of three of our worst misses, which we looked for only afterwards, differ from those used by up to tenfold and lie nearer to ours, so these figures may overstate our errors up to twofold."], "members": [{"member": "Ni2HfAl (Fm-3m)", "note": "In HSE06 the program warned of a possible lower state, with a gap or unpaired spins, though true metals can get that warning too. None was searched for. The mean Hall coefficient's sign depends on the scattering: r²SCAN's for equal paths is the opposite of that for the phonons' own scattering in r²SCAN, PBEsol and RPBE, and so may be wrong. In r²SCAN its bands' parts of the mean Hall coefficient for equal paths nearly cancel, so unequal scattering could change even its sign.", "r²SCAN": 0.157, "PBEsol": 0.167, "LAK": 0.245, "HSE06": 0.226, "r²SCAN with spin–orbit coupling": -0.098}, {"member": "Cu2HfAl (Fm-3m)", "r²SCAN": -2.22, "PBEsol": -2.25, "LAK": -2.14, "HSE06": -2.07, "r²SCAN with spin–orbit coupling": -2.23}, {"member": "Pd2HfAl (Fm-3m)", "note": "Its lattice has imaginary harmonic phonons at 295 K in r²SCAN, PBEsol and RPBE, of up to 4.5i meV. Whether the real crystal keeps this structure wasn't calculated. In r²SCAN its bands' parts of the mean Hall coefficient for equal paths nearly cancel, so unequal scattering could change even its sign.", "r²SCAN": 0.329, "PBEsol": 0.32, "LAK": 0.672, "HSE06": 0.532, "r²SCAN with spin–orbit coupling": 0.0}, {"member": "Au2HfAl (Fm-3m)", "note": "Its lattice has imaginary harmonic phonons at 295 K in r²SCAN and PBEsol, of up to 2.1i meV. Whether the real crystal keeps this structure wasn't calculated. In r²SCAN and PBEsol the program warned that its phonons hadn't converged with their meshes.", "r²SCAN": -3.79, "PBEsol": -3.72, "LAK": -3.75, "HSE06": -3.87, "r²SCAN with spin–orbit coupling": -3.81}], "agreement": {"margin": 0.05, "all methods": {"on_each_member's_sign": {"agree": 2, "disagree": 1, "too_close_to_tell": 1}, "on_each_pair's_order": {"agree": 6, "disagree": 0}}, "PBEsol against r²SCAN": {"on_each_member's_sign": {"agree": 4, "disagree": 0}, "on_each_pair's_order": {"agree": 6, "disagree": 0}, "mean_difference": 0.0103, "mean_absolute_difference_as_percent_of_the_mean_size": 1.8, "mean_absolute_difference_in_changes_between_members_as_percent_of_their_mean_size": 2.2}, "LAK against r²SCAN": {"on_each_member's_sign": {"agree": 4, "disagree": 0}, "on_each_pair's_order": {"agree": 6, "disagree": 0}, "mean_difference": 0.138, "mean_absolute_difference_as_percent_of_the_mean_size": 8.5, "mean_absolute_difference_in_changes_between_members_as_percent_of_their_mean_size": 6.2}, "HSE06 against r²SCAN": {"on_each_member's_sign": {"agree": 4, "disagree": 0}, "on_each_pair's_order": {"agree": 6, "disagree": 0}, "mean_difference": 0.0855, "mean_absolute_difference_as_percent_of_the_mean_size": 7.7, "mean_absolute_difference_in_changes_between_members_as_percent_of_their_mean_size": 6.3}, "r²SCAN with spin–orbit coupling against r²SCAN": {"on_each_member's_sign": {"agree": 2, "disagree": 1, "too_close_to_tell": 1}, "on_each_pair's_order": {"agree": 6, "disagree": 0}, "mean_difference": -0.153, "mean_absolute_difference_as_percent_of_the_mean_size": 9.5, "mean_absolute_difference_in_changes_between_members_as_percent_of_their_mean_size": 8.1}}}, {"quantity": "the mean weak-field Hall coefficient at 295 K, for the phonons' own scattering, in 1e-10 m³/C", "methods_and_checks": ["Plane-wave PAW DFT, on perfect crystals at zero pressure, some of which may really be disordered, or stable only at another pressure or temperature. The main method is r²SCAN. The linearised Boltzmann equation was solved at 295 K, at each functional's own 0 K lattice and without spin–orbit coupling, with harmonic phonons and their couplings from density-functional perturbation theory. It leaves out thermal expansion, anharmonicity, defects and all other scattering. The mean is a third of the Hall tensor's trace, and is negative for electrons. Our Hall coefficients missed their lab check, which was fixed beforehand for equal paths. In 15 nonmagnetic compounds at room temperature, two of them silicides and none an aluminide, the main method's differed from the measured ones by a median 59%, with one sign wrong, and 5 of 14 elements' signs were wrong too. For equal times the compounds' differed by 57%, with no sign wrong. With the phonons' own scattering they differed by 39%, with no sign wrong, in the 14 that gave a value. Most of the measurements are of films or were read off figures, and three doubtful ones were left out. Other studies of three of our worst misses, which we looked for only afterwards, differ from those used by up to tenfold and lie nearer to ours, so these figures may overstate our errors up to twofold."], "members": [{"member": "Ni2HfAl (Fm-3m)", "note": "In HSE06 the program warned of a possible lower state, with a gap or unpaired spins, though true metals can get that warning too. None was searched for. In PBEsol and RPBE the program puts the Hall tensor's numerical error at over 5%.", "r²SCAN": -0.319, "PBEsol": -0.138, "RPBE": -0.202}, {"member": "Cu2HfAl (Fm-3m)", "r²SCAN": -2.43, "PBEsol": -2.49, "RPBE": -2.69}, {"member": "Pd2HfAl (Fm-3m)", "note": "Its lattice has imaginary harmonic phonons at 295 K in r²SCAN, PBEsol and RPBE, of up to 4.5i meV. Whether the real crystal keeps this structure wasn't calculated. There's no value in r²SCAN, PBEsol and RPBE."}, {"member": "Au2HfAl (Fm-3m)", "note": "Its lattice has imaginary harmonic phonons at 295 K in r²SCAN and PBEsol, of up to 2.1i meV. Whether the real crystal keeps this structure wasn't calculated. In r²SCAN and PBEsol the program warned that its phonons hadn't converged with their meshes. There's no value in r²SCAN and PBEsol.", "RPBE": -3.94}], "agreement": {"margin": 0.05, "all methods": {"on_each_member's_sign": {"agree": 2, "disagree": 0}, "on_each_pair's_order": {"agree": 1, "disagree": 0}}, "r²SCAN against RPBE": {"on_each_member's_sign": {"agree": 2, "disagree": 0}, "on_each_pair's_order": {"agree": 1, "disagree": 0}, "mean_difference": 0.0715, "mean_absolute_difference_as_percent_of_the_mean_size": 13.0, "mean_absolute_difference_in_changes_between_members_as_percent_of_their_mean_size": 15.2}, "PBEsol against RPBE": {"on_each_member's_sign": {"agree": 2, "disagree": 0}, "on_each_pair's_order": {"agree": 1, "disagree": 0}, "mean_difference": 0.132, "mean_absolute_difference_as_percent_of_the_mean_size": 9.1, "mean_absolute_difference_in_changes_between_members_as_percent_of_their_mean_size": 5.5}}}, {"quantity": "the transverse magnetoresistance at 295 K, in 10 T and for a path of 10 nm, in %", "methods_and_checks": ["Plane-wave PAW DFT, on perfect crystals at zero pressure, some of which may really be disordered, or stable only at another pressure or temperature. The main method is r²SCAN. Every method takes the main one's 0 K lattice. The transport is semiclassical, and the scattering isn't calculated: all states are assumed to have equal paths. It's a mean over three axes at right angles, and has no lab check."], "members": [{"member": "Ni2HfAl (Fm-3m)", "note": "In HSE06 the program warned of a possible lower state, with a gap or unpaired spins, though true metals can get that warning too. None was searched for.", "r²SCAN": 1.2, "PBEsol": 1.2, "LAK": 1.2, "HSE06": 1.3, "r²SCAN with spin–orbit coupling": 0.98}, {"member": "Cu2HfAl (Fm-3m)", "r²SCAN": 0.2, "PBEsol": 0.21, "LAK": 0.19, "HSE06": 0.2, "r²SCAN with spin–orbit coupling": 0.2}, {"member": "Pd2HfAl (Fm-3m)", "note": "Its lattice has imaginary harmonic phonons at 295 K in r²SCAN, PBEsol and RPBE, of up to 4.5i meV. Whether the real crystal keeps this structure wasn't calculated.", "r²SCAN": 1.3, "PBEsol": 1.3, "LAK": 1.4, "HSE06": 1.4, "r²SCAN with spin–orbit coupling": 1.1}, {"member": "Au2HfAl (Fm-3m)", "note": "Its lattice has imaginary harmonic phonons at 295 K in r²SCAN and PBEsol, of up to 2.1i meV. Whether the real crystal keeps this structure wasn't calculated. In r²SCAN and PBEsol the program warned that its phonons hadn't converged with their meshes.", "r²SCAN": 0.48, "PBEsol": 0.51, "LAK": 0.48, "HSE06": 0.4, "r²SCAN with spin–orbit coupling": 0.35}], "agreement": {"margin": 0.01, "all methods": {"on_each_member's_sign": {"agree": 4, "disagree": 0}, "on_each_pair's_order": {"agree": 6, "disagree": 0}}, "PBEsol against r²SCAN": {"on_each_member's_sign": {"agree": 4, "disagree": 0}, "on_each_pair's_order": {"agree": 6, "disagree": 0}, "mean_difference": 0.01, "mean_absolute_difference_as_percent_of_the_mean_size": 1.3, "mean_absolute_difference_in_changes_between_members_as_percent_of_their_mean_size": 2.5}, "LAK against r²SCAN": {"on_each_member's_sign": {"agree": 4, "disagree": 0}, "on_each_pair's_order": {"agree": 6, "disagree": 0}, "mean_difference": 0.0225, "mean_absolute_difference_as_percent_of_the_mean_size": 3.5, "mean_absolute_difference_in_changes_between_members_as_percent_of_their_mean_size": 8.2}, "HSE06 against r²SCAN": {"on_each_member's_sign": {"agree": 4, "disagree": 0}, "on_each_pair's_order": {"agree": 6, "disagree": 0}, "mean_difference": 0.03, "mean_absolute_difference_as_percent_of_the_mean_size": 8.8, "mean_absolute_difference_in_changes_between_members_as_percent_of_their_mean_size": 15.9}, "r²SCAN with spin–orbit coupling against r²SCAN": {"on_each_member's_sign": {"agree": 4, "disagree": 0}, "on_each_pair's_order": {"agree": 6, "disagree": 0}, "mean_difference": -0.137, "mean_absolute_difference_as_percent_of_the_mean_size": 17.3, "mean_absolute_difference_in_changes_between_members_as_percent_of_their_mean_size": 18.2}}}]}